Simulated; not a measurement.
{"material": "amorphous As₁₃Se₄₁S₃₁Te₁₅", "nominal_atomic_percent": {"As": 13.0, "S": 31.0, "Se": 41.0, "Te": 15.0}, "how_its_cells_were_made": "A learned potential (a NEP) cooled 6 melts of about 100 atoms (starting temperature 1200 K) at 0.7 K/ps, under 0.3 GPa, and another, PET-MAD, annealed them. VASP, in r²SCAN+rVV10 without spin, then relaxed each glass's atoms and volume at 0 K. The melts were cooled under a load, which was chosen to bring six trial glasses near their measured densities. So fast a quench leaves more disorder than a real glass has, and the composition may really crystallise or unmix.", "cell": "Number 4 of 5. One cell's values scatter about the glass's.", "atoms_in_the_cell": {"As": 12, "S": 30, "Se": 40, "Te": 15}, "structure": {"method": "A learned potential's quench, last relaxed in r²SCAN+rVV10 by our DFT code.", "cubic_cell_side_angstrom": 14.182, "positions_angstrom": {"As": [[6.57, 9.51, 3.96], [10.17, 4.69, 2.47], [9.41, 13.05, 8.88], [5.53, 1.28, 0.55], [0.18, 12.32, 7.01], [13.01, 7.16, 1.96], [10.53, 6.49, 6.41], [0.38, 11.29, 2.5], [9.55, 2.44, 5.52], [6.07, 2.57, 3.67], [4.27, 9.9, 6.95], [6.11, 12.54, 5.54]], "S": [[0.19, 5.47, 12.8], [12.42, 0.98, 9.27], [11.81, 2.78, 5.72], [1.85, 4.43, 12.15], [6.73, 3.75, 7.29], [5.32, 8.55, 9.84], [3.07, 4.17, 13.8], [10.91, 2.52, 2.38], [2.52, 12.32, 12.9], [6.14, 5.7, 7.56], [6.93, 7.45, 2.95], [5.84, 1.93, 12.37], [12.43, 0.84, 5.87], [5.76, 11.57, 7.59], [4.72, 0.16, 5.72], [8.63, 7.6, 6.77], [5.48, 8.51, 5.71], [0.85, 6.29, 7.62], [0.43, 9.09, 9.75], [3.99, 3.55, 3.91], [7.94, 13.89, 5.99], [9.16, 2.09, 13.47], [1.06, 10.37, 6.37], [13.5, 9.58, 11.52], [4.13, 5.88, 7.76], [9.55, 12.78, 6.58], [8.34, 5.44, 12.67], [12.1, 8.15, 11.78], [1.07, 13.34, 1.59], [4.56, 5.42, 4.47]], "Se": [[4.95, 6.62, 2.53], [0.29, 3.43, 1.89], [2.88, 11.0, 5.27], [12.26, 5.35, 3.41], [7.29, 5.8, 10.76], [3.05, 12.66, 0.89], [13.7, 8.43, 3.91], [0.29, 10.05, 0.41], [1.97, 10.61, 9.91], [9.78, 3.78, 12.23], [11.03, 11.26, 3.93], [12.52, 0.14, 13.23], [12.28, 11.03, 7.18], [10.98, 8.27, 1.4], [7.39, 13.9, 0.68], [1.4, 1.66, 4.55], [5.41, 0.36, 3.04], [0.9, 12.62, 9.34], [0.2, 4.97, 9.16], [6.48, 3.3, 1.39], [9.44, 1.27, 3.4], [5.03, 5.26, 11.32], [7.48, 11.24, 11.84], [3.21, 8.55, 12.83], [3.89, 1.26, 11.63], [1.68, 8.18, 0.41], [10.22, 1.19, 9.06], [3.3, 2.47, 7.89], [13.66, 0.29, 4.1], [4.67, 10.3, 2.72], [3.95, 7.0, 9.96], [9.24, 9.7, 6.49], [6.51, 0.34, 9.06], [9.99, 4.68, 8.04], [0.85, 5.16, 5.63], [11.91, 7.77, 8.19], [8.95, 4.59, 4.6], [8.84, 9.55, 12.78], [12.23, 11.88, 2.06], [4.18, 13.06, 11.74]], "Te": [[11.74, 5.69, 9.61], [0.98, 1.84, 7.11], [2.13, 2.18, 0.64], [10.03, 8.82, 3.76], [6.78, 2.76, 9.61], [12.95, 3.94, 14.06], [1.7, 7.12, 4.29], [10.72, 12.7, 12.58], [6.01, 10.73, 0.53], [4.09, 0.02, 8.13], [11.55, 11.71, 9.52], [5.52, 8.19, 13.75], [8.24, 14.05, 12.4], [12.91, 1.99, 11.42], [9.88, 8.5, 10.69]]}}, "density": {"method": "The volume that VASP's r²SCAN+rVV10 gave after the learned potential's quench.", "known_error": "It was about 4% under the measured density in 32 chalcogenide glasses and films.", "g_per_cm3": 4.04}, "thermal_conductivity": {"method": "Calculated by the harmonic theory of Allen and Feldman, in r²SCAN+rVV10 without spin, by our plane-wave PAW DFT code. That relaxed the cell's atoms again at its volume, to 0.003 eV/Å, and found its force constants by perturbation theory, at 300 eV and Γ. They were interpolated to 4×4×4 wavevectors, with the long-ranged forces of the Born charges. A mode's diffusivity sums its couplings to the others by the heat flux, and we gave that sum's delta function a Gaussian's standard deviation of 0.4 meV, which is four spacings of the lower half of the modes. The modes have Bose–Einstein statistics, and the structure is frozen at every temperature. Anharmonicity, the long free paths of sound waves, any electrons' heat and a film's interfaces are left out.", "known_error": "It usually reads low, and it failed its check on changes. For about 35 chalcogenide glasses and films at room temperature, it gave a median of about 0.75 of the measured value, and 0.6 to 1.15 for eight in ten. Most bulk selenides read about 0.7, as did Ge₂Sb₂Te₅, the best-measured film, while one laboratory's films and two Te-rich glasses mostly read high. It followed the changes among bulk Ge–Ga–Se glasses, but among like tellurides it did worse than assuming none. Other temperatures are unchecked, and many such glasses soften or crystallise below 600 K.", "at_300_k_w_per_m_k": 0.132, "along_x_y_and_z_at_300_k_w_per_m_k": [0.133, 0.125, 0.14], "by_temperature_w_per_m_k": {"100 K": 0.122, "150 K": 0.128, "200 K": 0.13, "250 K": 0.132, "300 K": 0.132, "400 K": 0.133, "500 K": 0.133, "600 K": 0.134}}, "dielectric_response": {"method": "Perturbation theory in r²SCAN+rVV10 by our DFT code, on one shifted k-point, with the ions' part from the harmonic modes at Γ. One soft mode can dominate that part in a cell.", "known_error": "These weren't checked against measurements, and defect levels in a quenched cell's gap can inflate them. In 99 chalcogenide cells the electronic constant was a median 6% above that of a method in VASP, and the static one 9%. In this cell, the program warned that the k-points may be too few for this response.", "electronic_dielectric_constant": 8.91, "static_dielectric_constant": 14.2, "mean_born_charges_e": {"As": 1.99, "S": -0.69, "Se": -0.46, "Te": 1.03}}, "notes_on_the_results": {"remarks": ["One melt gave no relaxation. The relaxation stalled."]}, "run_times": ["r²SCAN+rVV10 relaxation, perturbation theory with a field and Allen–Feldman sums in our DFT code (97 atoms): 762 s on 16 vCPUs (AMD EPYC)."]}